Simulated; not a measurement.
{"material": "In₀.₂₅Al₀.₇₅As₀.₃₇₅P₀.₆₂₅/Ge on GaAs(110)", "family": "junctions between semiconductors of different families", "design": {"substrate": "GaAs", "face": "110", "first": "In0.25Al0.75As0.375P0.625", "second": "Ge"}, "junction": "In₀.₂₅Al₀.₇₅As₀.₃₇₅P₀.₆₂₅/Ge on GaAs(110)", "substrate": "GaAs", "face": "110", "method": "VASP. Each layer is strained to the substrate's lattice and relaxed in r²SCAN+rVV10. Its band edges are HSE06's, plus the shift that spin–orbit coupling gives the valence edge in r²SCAN. A superlattice of the two, relaxed in r²SCAN, lines them up. An alloy's conduction edge is the centre of its lowest unfolded valley. Its valence edge comes from the centre of its cell's three top levels, split again by the standard three-band formula, with its parents' calculated splitting under this strain and the cell's own strength of spin–orbit coupling.", "check_against_measurements": {"summary": "Against 14 measured junctions between families, the barrier for holes missed by 0.38 eV on average and by up to 0.75. Ten have germanium or its tin alloy as one side, six of them from one laboratory, and all ten steps came out too large in size. Only two join a III–V to a II–VI, and both came out about 0.2 eV too small. The other two, with silicon and copper chloride, came out 0.6 eV too small, and silicon-rich layers were left out of these rules after that was seen. Ten were measured on (001), where the offset depends on the interface's make-up, and all were calculated on (110). Barriers for electrons missed by 0.34 on average, their changes were no better than predicting none, and the gaps weren't scored.", "properties": {"barrier for holes": {"bar": "missed, with values 0.38 eV off on average against a bar of 0.34, though its error in a change is 0.17 where predicting no change has 0.49", "least_change_taken_as_resolved": "0.65 eV"}}, "failed": {"barrier for electrons": "an error in a change of 0.34 eV, against a bar of 0.17 and 0.33 for predicting no change"}}, "limits": "The atoms are at rest and the interfaces abrupt. Each layer is taken as coherent and uniform, whether or not it could be grown so. This method's gaps are mostly too small, by up to about 0.3 eV in cubic III–V compounds, 0.5 in cubic II–VI ones and 0.9 in ZnO, so it can close a narrow gap that is really open. Real interfaces between families mix and dope each other, which is left out. Against the centre of the top levels in cells of 256 atoms, in r²SCAN without spin–orbit coupling, an alloy's valence edge was mostly within 0.04 eV, but up to 0.12 too low in alloys of very unlike anions, whose highest, partly localised level lay up to 0.18 above it. The small cell also mixes the valleys, so the conduction edge can lie 0.3 eV above the cell's lowest level, and is then uncertain by about 0.1.", "definition": "A barrier is the step in energy that a carrier meets in passing from the first layer into the second, as the mean of the superlattice's two interfaces. For electrons it is the second layer's conduction edge less the first's, and for holes the first layer's valence edge less the second's.", "barriers_eV": {"HSE06": {"electrons": -0.012, "holes": -1.247}, "HSE06 with spin–orbit coupling": {"electrons": -0.012, "holes": -1.283}}, "alignment_as_calculated": "of type I, with both carriers in the second layer, though its smaller barrier is near enough to zero for the method's error to change the type", "first_layer": {"material": "In0.25Al0.75As0.375P0.625", "cell": "one special quasirandom structure of 32 atoms", "unstrained_a_by_Vegards_law_A": 5.645, "mean_strain_in_plane_percent": 0.11, "strain_along_growth_axis_percent": -0.15, "mean_tensile_stress_in_plane_GPa": 0.5, "mean_bond_lengths_A": {"Al–As": 2.456, "Al–P": 2.385, "In–As": 2.581, "In–P": 2.538}, "band_gap_eV": {"HSE06": 2.065, "HSE06 with spin–orbit coupling": 2.006}, "HSE06_valleys_above_conduction_edge_eV": {"X": [0.07, 0.07, 0.0], "Δ": [0.18, 0.18, 0.12], "Γ": [0.67], "L": [0.74, 0.74, 0.74, 0.75]}, "splitting_of_top_two_valence_bands_from_its_parents_under_this_strain_eV": 0.008, "small_cells_own_highest_level_above_the_valence_edge_eV": 0.106, "structure_before_relaxing": {"cell_A": [[7.992, 0.0, 0.0], [0.0, 11.302, 0.0], [0.0, 0.0, 7.978]], "symbols": ["Al", "As", "In", "As", "Al", "As", "Al", "P", "In", "P", "In", "P", "Al", "P", "Al", "P", "Al", "P", "Al", "As", "Al", "P", "Al", "As", "In", "P", "Al", "As", "Al", "P", "Al", "P"], "positions_A": [[0.0, 0.0, 0.997], [0.0, 1.413, 2.992], [1.998, 2.826, 2.992], [1.998, 4.238, 0.997], [0.0, 0.0, 4.986], [0.0, 1.413, 6.981], [1.998, 2.826, 6.981], [1.998, 4.238, 4.986], [0.0, 5.651, 0.997], [0.0, 7.064, 2.992], [1.998, 8.476, 2.992], [1.998, 9.889, 0.997], [0.0, 5.651, 4.986], [0.0, 7.064, 6.981], [1.998, 8.476, 6.981], [1.998, 9.889, 4.986], [3.996, 0.0, 0.997], [3.996, 1.413, 2.992], [5.994, 2.826, 2.992], [5.994, 4.238, 0.997], [3.996, 0.0, 4.986], [3.996, 1.413, 6.981], [5.994, 2.826, 6.981], [5.994, 4.238, 4.986], [3.996, 5.651, 0.997], [3.996, 7.064, 2.992], [5.994, 8.476, 2.992], [5.994, 9.889, 0.997], [3.996, 5.651, 4.986], [3.996, 7.064, 6.981], [5.994, 8.476, 6.981], [5.994, 9.889, 4.986]]}, "structure_after_relaxing": {"cell_A": [[7.992, 0.0, 0.0], [0.0, 11.302, 0.0], [0.0, 0.0, 7.972]], "symbols": ["Al", "As", "In", "As", "Al", "As", "Al", "P", "In", "P", "In", "P", "Al", "P", "Al", "P", "Al", "P", "Al", "As", "Al", "P", "Al", "As", "In", "P", "Al", "As", "Al", "P", "Al", "P"], "positions_A": [[0.022, -0.055, 0.955], [-0.08, 1.276, 3.007], [2.036, 2.787, 3.077], [2.008, 4.174, 0.903], [-0.022, -0.09, 5.014], [0.006, 1.397, 6.944], [2.045, 2.797, 6.889], [2.008, 4.352, 5.083], [-0.042, 5.726, 0.967], [-0.085, 7.088, 3.104], [2.003, 8.536, 3.016], [2.017, 9.95, 0.895], [0.016, 5.685, 5.017], [0.006, 7.198, 6.862], [2.006, 8.541, 6.939], [2.014, 9.999, 5.079], [3.982, 0.014, 0.961], [4.073, 1.273, 3.009], [5.946, 2.726, 3.036], [5.977, 4.054, 1.0], [4.023, -0.022, 5.008], [3.991, 1.385, 6.942], [5.947, 2.742, 6.94], [5.979, 4.242, 4.996], [4.033, 5.749, 0.967], [4.082, 7.091, 3.106], [5.99, 8.487, 3.074], [5.981, 9.841, 0.987], [3.977, 5.7, 5.016], [3.992, 7.199, 6.859], [5.989, 8.49, 6.897], [5.981, 9.896, 4.996]]}}, "second_layer": {"material": "Ge", "cell": "four atoms", "unstrained_a_by_Vegards_law_A": 5.65, "mean_strain_in_plane_percent": 0.02, "strain_along_growth_axis_percent": 0.04, "mean_tensile_stress_in_plane_GPa": -0.0, "mean_bond_lengths_A": {"Ge–Ge": 2.447}, "band_gap_eV": {"HSE06": 0.806, "HSE06 with spin–orbit coupling": 0.711}, "HSE06_valleys_above_conduction_edge_eV": {"L": [0.0, 0.0, -0.0, -0.0], "Γ": [0.08], "Δ": [0.24, 0.24, 0.24], "X": [0.44, 0.44, 0.44]}, "r2SCAN_splitting_of_top_two_valence_bands_eV": 0.002, "structure_before_relaxing": {"cell_A": [[3.996, 0.0, 0.0], [0.0, 5.651, 0.0], [0.0, 0.0, 3.995]], "symbols": ["Ge", "Ge", "Ge", "Ge"], "positions_A": [[0.0, 0.0, 0.999], [0.0, 1.413, 2.996], [1.998, 2.826, 2.996], [1.998, 4.238, 0.999]]}, "structure_after_relaxing": {"cell_A": [[3.996, 0.0, 0.0], [0.0, 5.651, 0.0], [0.0, 0.0, 3.997]], "symbols": ["Ge", "Ge", "Ge", "Ge"], "positions_A": [[0.0, 0.0, 0.999], [-0.0, 1.413, 2.998], [1.998, 2.826, 2.998], [1.998, 4.238, 0.999]]}}, "superlattice_before_relaxing": {"cell_A": [[7.992, 0.0, 0.0], [0.0, 11.302, 0.0], [0.0, 0.0, 31.93]], "symbols": ["Al", "As", "In", "As", "Al", "As", "Al", "P", "In", "P", "In", "P", "Al", "P", "Al", "P", "Al", "P", "Al", "As", "Al", "P", "Al", "As", "In", "P", "Al", "As", "Al", "P", "Al", "P", "Al", "As", "In", "As", "Al", "As", "Al", "P", "In", "P", "In", "P", "Al", "P", "Al", "P", "Al", "P", "Al", "As", "Al", "P", "Al", "As", "In", "P", "Al", "As", "Al", "P", "Al", "P", "Ge", "Ge", "Ge", "Ge", "Ge", "Ge", "Ge", "Ge", "Ge", "Ge", "Ge", "Ge", "Ge", "Ge", "Ge", "Ge", "Ge", "Ge", "Ge", "Ge", "Ge", "Ge", "Ge", "Ge", "Ge", "Ge", "Ge", "Ge", "Ge", "Ge", "Ge", "Ge", "Ge", "Ge", "Ge", "Ge", "Ge", "Ge", "Ge", "Ge", "Ge", "Ge", "Ge", "Ge", "Ge", "Ge", "Ge", "Ge", "Ge", "Ge", "Ge", "Ge", "Ge", "Ge", "Ge", "Ge", "Ge", "Ge", "Ge", "Ge", "Ge", "Ge", "Ge", "Ge"], "positions_A": [[0.022, 11.247, 0.955], [7.911, 1.276, 3.007], [2.036, 2.787, 3.077], [2.008, 4.174, 0.903], [7.969, 11.212, 5.014], [0.006, 1.397, 6.944], [2.045, 2.797, 6.889], [2.008, 4.352, 5.083], [7.95, 5.726, 0.967], [7.907, 7.088, 3.104], [2.003, 8.536, 3.016], [2.017, 9.95, 0.895], [0.016, 5.685, 5.017], [0.006, 7.198, 6.862], [2.006, 8.541, 6.939], [2.014, 9.999, 5.079], [3.982, 0.014, 0.961], [4.073, 1.273, 3.009], [5.946, 2.726, 3.036], [5.977, 4.054, 1.0], [4.023, 11.28, 5.008], [3.991, 1.385, 6.942], [5.947, 2.742, 6.94], [5.979, 4.242, 4.996], [4.033, 5.749, 0.967], [4.082, 7.091, 3.106], [5.99, 8.487, 3.074], [5.981, 9.841, 0.987], [3.977, 5.7, 5.016], [3.992, 7.199, 6.859], [5.989, 8.49, 6.897], [5.981, 9.896, 4.996], [0.022, 11.247, 8.926], [7.911, 1.276, 10.978], [2.036, 2.787, 11.049], [2.008, 4.174, 8.874], [7.969, 11.212, 12.985], [0.006, 1.397, 14.916], [2.045, 2.797, 14.861], [2.008, 4.352, 13.055], [7.95, 5.726, 8.938], [7.907, 7.088, 11.075], [2.003, 8.536, 10.988], [2.017, 9.95, 8.866], [0.016, 5.685, 12.989], [0.006, 7.198, 14.833], [2.006, 8.541, 14.91], [2.014, 9.999, 13.051], [3.982, 0.014, 8.932], [4.073, 1.273, 10.98], [5.946, 2.726, 11.007], [5.977, 4.054, 8.971], [4.023, 11.28, 12.979], [3.991, 1.385, 14.914], [5.947, 2.742, 14.911], [5.979, 4.242, 12.968], [4.033, 5.749, 8.939], [4.082, 7.091, 11.077], [5.99, 8.487, 11.045], [5.981, 9.841, 8.958], [3.977, 5.7, 12.988], [3.992, 7.199, 14.831], [5.989, 8.49, 14.869], [5.981, 9.896, 12.968], [0.0, 0.0, 16.942], [0.0, 1.413, 18.941], [1.998, 2.826, 18.941], [1.998, 4.238, 16.942], [0.0, 0.0, 20.939], [0.0, 1.413, 22.938], [1.998, 2.826, 22.938], [1.998, 4.238, 20.939], [0.0, 0.0, 24.936], [0.0, 1.413, 26.934], [1.998, 2.826, 26.934], [1.998, 4.238, 24.936], [0.0, 0.0, 28.933], [0.0, 1.413, 30.931], [1.998, 2.826, 30.931], [1.998, 4.238, 28.933], [0.0, 5.651, 16.942], [0.0, 7.064, 18.941], [1.998, 8.477, 18.941], [1.998, 9.889, 16.942], [0.0, 5.651, 20.939], [0.0, 7.064, 22.938], [1.998, 8.477, 22.938], [1.998, 9.889, 20.939], [0.0, 5.651, 24.936], [0.0, 7.064, 26.934], [1.998, 8.477, 26.934], [1.998, 9.889, 24.936], [0.0, 5.651, 28.933], [0.0, 7.064, 30.931], [1.998, 8.477, 30.931], [1.998, 9.889, 28.933], [3.996, 0.0, 16.942], [3.996, 1.413, 18.941], [5.994, 2.826, 18.941], [5.994, 4.238, 16.942], [3.996, 0.0, 20.939], [3.996, 1.413, 22.938], [5.994, 2.826, 22.938], [5.994, 4.238, 20.939], [3.996, 0.0, 24.936], [3.996, 1.413, 26.934], [5.994, 2.826, 26.934], [5.994, 4.238, 24.936], [3.996, 0.0, 28.933], [3.996, 1.413, 30.931], [5.994, 2.826, 30.931], [5.994, 4.238, 28.933], [3.996, 5.651, 16.942], [3.996, 7.064, 18.941], [5.994, 8.477, 18.941], [5.994, 9.889, 16.942], [3.996, 5.651, 20.939], [3.996, 7.064, 22.938], [5.994, 8.477, 22.938], [5.994, 9.889, 20.939], [3.996, 5.651, 24.936], [3.996, 7.064, 26.934], [5.994, 8.477, 26.934], [5.994, 9.889, 24.936], [3.996, 5.651, 28.933], [3.996, 7.064, 30.931], [5.994, 8.477, 30.931], [5.994, 9.889, 28.933]]}, "superlattice_after_relaxing": {"cell_A": [[7.992, 0.0, 0.0], [0.0, 11.302, 0.0], [0.0, 0.0, 31.93]], "symbols": ["Al", "As", "In", "As", "Al", "As", "Al", "P", "In", "P", "In", "P", "Al", "P", "Al", "P", "Al", "P", "Al", "As", "Al", "P", "Al", "As", "In", "P", "Al", "As", "Al", "P", "Al", "P", "Al", "As", "In", "As", "Al", "As", "Al", "P", "In", "P", "In", "P", "Al", "P", "Al", "P", "Al", "P", "Al", "As", "Al", "P", "Al", "As", "In", "P", "Al", "As", "Al", "P", "Al", "P", "Ge", "Ge", "Ge", "Ge", "Ge", "Ge", "Ge", "Ge", "Ge", "Ge", "Ge", "Ge", "Ge", "Ge", "Ge", "Ge", "Ge", "Ge", "Ge", "Ge", "Ge", "Ge", "Ge", "Ge", "Ge", "Ge", "Ge", "Ge", "Ge", "Ge", "Ge", "Ge", "Ge", "Ge", "Ge", "Ge", "Ge", "Ge", "Ge", "Ge", "Ge", "Ge", "Ge", "Ge", "Ge", "Ge", "Ge", "Ge", "Ge", "Ge", "Ge", "Ge", "Ge", "Ge", "Ge", "Ge", "Ge", "Ge", "Ge", "Ge", "Ge", "Ge", "Ge", "Ge"], "positions_A": [[0.016, 11.2, 0.981], [7.916, 1.158, 3.072], [2.035, 2.67, 3.104], [2.002, 4.115, 0.957], [7.972, 11.088, 5.071], [0.005, 1.286, 6.989], [2.045, 2.683, 6.924], [2.01, 4.235, 5.117], [7.933, 5.668, 1.02], [7.909, 6.973, 3.19], [2.0, 8.413, 3.043], [2.009, 9.893, 0.945], [0.019, 5.567, 5.084], [0.005, 7.078, 6.925], [2.006, 8.418, 6.975], [2.014, 9.874, 5.115], [3.989, -0.065, 1.054], [4.069, 1.157, 3.104], [5.948, 2.589, 3.076], [5.984, 3.966, 1.063], [4.019, 11.157, 5.082], [3.99, 1.275, 6.997], [5.945, 2.629, 6.961], [5.98, 4.129, 5.02], [4.05, 5.68, 0.998], [4.079, 6.973, 3.172], [5.991, 8.351, 3.131], [5.99, 9.777, 1.067], [3.976, 5.584, 5.074], [3.993, 7.079, 6.919], [5.99, 8.37, 6.936], [5.98, 9.781, 5.04], [0.021, 11.133, 8.965], [7.913, 1.148, 11.026], [2.034, 2.663, 11.072], [2.009, 4.062, 8.907], [7.966, 11.092, 13.043], [0.001, 1.383, 14.912], [2.048, 2.789, 14.913], [2.01, 4.258, 13.048], [7.948, 5.611, 9.002], [7.907, 6.998, 11.128], [2.001, 8.446, 11.011], [2.016, 9.841, 8.887], [0.01, 5.565, 13.015], [-0.001, 7.022, 14.912], [2.001, 8.382, 14.935], [2.014, 9.875, 13.097], [3.981, -0.103, 8.97], [4.07, 1.146, 11.016], [5.945, 2.593, 11.013], [5.976, 3.938, 8.993], [4.023, 11.165, 13.019], [3.993, 1.366, 14.893], [5.941, 2.75, 14.943], [5.979, 4.135, 12.931], [4.034, 5.637, 9.004], [4.079, 7.003, 11.134], [5.99, 8.388, 11.07], [5.981, 9.731, 8.985], [3.984, 5.585, 13.022], [3.997, 7.025, 14.931], [5.991, 8.374, 14.92], [5.978, 9.769, 13.004], [0.005, 0.03, 16.961], [-0.0, 1.54, 18.895], [1.997, 2.96, 18.908], [2.008, 4.291, 16.865], [-0.001, 0.125, 20.894], [0.0, 1.527, 22.897], [1.998, 2.941, 22.907], [1.997, 4.354, 20.912], [-0.001, 0.118, 24.897], [0.001, 1.55, 26.88], [1.998, 2.959, 26.897], [1.999, 4.364, 24.895], [0.007, 0.134, 28.862], [0.0, 1.399, 30.938], [2.0, 2.807, 30.842], [1.998, 4.341, 28.921], [0.003, 5.713, 16.901], [-0.001, 7.191, 18.873], [2.001, 8.606, 18.926], [2.001, 9.915, 16.873], [-0.001, 5.771, 20.877], [-0.0, 7.189, 22.878], [1.999, 8.603, 22.912], [1.997, 10.013, 20.917], [-0.001, 5.77, 24.873], [0.0, 7.162, 26.882], [1.999, 8.573, 26.909], [1.999, 10.005, 24.92], [0.01, 5.774, 28.897], [-0.003, 7.205, 30.875], [2.002, 8.612, 30.873], [1.997, 10.028, 28.877], [3.989, 0.06, 16.896], [3.996, 1.542, 18.867], [5.994, 2.963, 18.904], [5.983, 4.3, 16.86], [3.997, 0.122, 20.874], [3.996, 1.526, 22.886], [5.995, 2.939, 22.914], [5.995, 4.35, 20.916], [3.998, 0.121, 24.897], [3.997, 1.549, 26.89], [5.995, 2.964, 26.922], [5.994, 4.359, 24.907], [3.99, 0.131, 28.88], [3.998, 1.397, 30.966], [5.993, 2.799, 30.858], [5.996, 4.359, 28.95], [3.992, 5.73, 16.925], [3.997, 7.193, 18.896], [5.99, 8.612, 18.906], [5.989, 9.928, 16.85], [3.998, 5.764, 20.887], [3.997, 7.188, 22.881], [5.993, 8.602, 22.904], [5.995, 10.012, 20.907], [3.998, 5.771, 24.873], [3.997, 7.161, 26.88], [5.994, 8.578, 26.912], [5.994, 10.002, 24.914], [3.988, 5.768, 28.888], [4.001, 7.207, 30.855], [5.992, 8.592, 30.834], [5.996, 10.046, 28.874]]}, "run_times": ["r²SCAN+rVV10 relaxation of a strained layer in VASP, 2 runs (4 to 32 atoms): 121 to 1,311 s each on 16 vCPUs (AMD EPYC).", "r²SCAN and HSE06 levels of a strained layer in VASP, 2 runs (4 to 32 atoms): 413 to 793 s each on 16 vCPUs (AMD EPYC).", "r²SCAN levels of a strained layer, without and with spin–orbit coupling, in VASP, 2 runs (4 to 32 atoms): 45 to 482 s each on 16 vCPUs (AMD EPYC).", "r²SCAN relaxation of the superlattice in VASP (128 atoms): 2,131 s on 60 vCPUs (AMD EPYC)."]}